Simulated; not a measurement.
{"formula": "BaPtAs", "space_group": "P2_13", "property": "surface energy and work function", "of": {"face": "(1 0 0)", "termination": "As, with Ba at 0.39 Å beneath it as cut"}, "method": {"name": "r²SCAN+rVV10 on a slab", "program": "dft", "known_error": "In our r²SCAN tests, work functions were 0.2 eV too low on average and up to 0.7 (37 faces of 16 crystals), and five elements' mean surface energies within 21% of measurement; compounds' are untested."}, "notes": ["The surface stress is rough: in our test on one face of a metal, it went from 0.8 to 1.9 N/m with the mesh and the thickness.", "The cut breaks 8.8 Ba–As (3.33 Å) and 4.4 Pt–As (2.44 Å) bonds per nm², for the two new faces together.", "The slab is bare and stoichiometric. A learned potential (PET-OMat) chose its cut and starting positions, from which r²SCAN+rVV10 relaxed it. A reconstruction may have been missed, and no other thickness was tried.", "The values leave out spin–orbit coupling."], "caution": "The crystal's structure or ground state is in some doubt; see the notes after the results.", "structure": {"cell": {"a": 6.728}, "sites": [["Ba", "4a", 0.1132, 0.1132, 0.1132], ["Pt", "4a", 0.4034, 0.4034, 0.4034], ["As", "4a", 0.8287, 0.8287, 0.8287]], "relaxed_in": "r²SCAN+rVV10", "starting_structure": "a calculated one from the Materials Project", "slab": {"atoms": 24, "thickness_A": 13.5, "surface_cell": {"a": 6.73, "b": 6.73, "gamma": 90.0}}}, "values": {"surface_energy_J_per_m2": 0.92, "work_function_eV": 3.27, "tensile_surface_stress_averaged_over_directions_N_per_m": 1.1, "outer_atoms_move_out_from_slab_middle_A": {"As": 0.11}}, "ground_state": {"method": "r²SCAN+rVV10", "program": "dft", "energy_above_hull_meV_per_atom": 0, "magnetic_order": "none"}, "notes_on_the_results": {"notes": ["Another cut of this face gives 0.9 J/m².", "The remaining notes are on the crystal's structure and ground state.", "Only estimates put some other structures of this formula higher, so one may still be lower. They rest partly on a stored DFT result in the DFT code's r²SCAN, shifted by a fit to the scale of the DFT code's r²SCAN+rVV10, and partly on a structure that a learned potential relaxed, and DFT didn't."]}, "run_times": {"this_property": ["The learned potential PET-OMat, first guess at the structure, which DFT may not use (12 atoms): 9 s on 4 vCPUs (Intel Xeon).", "The learned potential PET-OMat, screening and relaxations of candidate slabs, 3 runs (at most 112 atoms): from 37 s (1 face) to 2.1 min (9 faces) on 16 vCPUs (Intel Xeon), summing to 3.5 min.", "r²SCAN+rVV10 relaxation in a fixed cell, 4 runs (cell with vacuum, 5 steps): from 76 s (24 atoms, 36 k-points) to 2.0 min (48 atoms, 18 k-points) on 16 vCPUs (AMD EPYC), summing to 6.0 min.", "r²SCAN+rVV10 single point, 7 runs: from 38 s (12 atoms, 810 k-points) to 2.3 min (48 atoms, 36 k-points, cell with vacuum) on 16 vCPUs (AMD EPYC), summing to 8.9 min.", "Together these used 4.9 vCPU-hours.", "These runs were for 4 cuts of its faces together."]}}